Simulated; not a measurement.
{"property": "binding energies and charge levels of a defect pair", "host": "monoclinic HfO₂", "formula": "HfO2", "space_group": "P2_1/c", "defect": "Sn on a site of Hf next to Sn on a site of Hf", "symbol": "Sn_Hf–Sn_Hf", "method": "The defects' values and the gaps are calculated by DFT, and not measured. The main ones are the hybrid HSE06's, with PBE0's and r²SCAN's beside them where those were obtained. The program is the DFT code, a plane-wave PAW code, at 420 eV, with one mean-value k-point in each supercell. In every functional the cell is held at r²SCAN's lattice, and the host's sites and the distances between them are r²SCAN's. At each charge r²SCAN relaxed many starts in the small cell (sites, bonds made or broken, spins and random moves), and the best of those in the main cell. HSE06 then relaxed the best few at the charges that might be stable, with further starts where a carrier might settle on one atom. PBE0, whose gap is wider, relaxed HSE06's lowest states again. Charged cells have Kumagai and Oba's correction (Phys. Rev. B 89, 195205), by our own code, with the static permittivity. Band edges are the perfect crystal's in the same functional, a hybrid's from a coarse mesh plus r²SCAN's change to a fine one, and they aren't shifted to the measured gap. As a check of the size, r²SCAN's lowest structures were relaxed again in the large cell. There is no spin–orbit coupling, dispersion term or vibrational energy. Each run's spin is collinear and fixed. Open shells with no net spin were tried only on dangling bonds in a covalent crystal, or where some moments had turned over by themselves. Holes on separate anions were mostly tried only with parallel spins, so their net spin is undecided.", "known_error": "Against 60 measured levels of pairs, most of them in Si and none a deep one in an oxide, this method's HSE06 missed by 0.09 eV on average and by at most 0.42, so close levels or spins may be in the wrong order, and 14 of the 60 came out metastable or at or beyond a band's edge. Against 18 measured binding energies HSE06 missed by 0.21 eV on average and by at most 0.74, nearly always binding too strongly. Other functionals' values weren't checked against measurements. Levels in wide-gap oxides and nitrides are probably less sure, since they move with the share of exact exchange. The large cell moved about 95% of r²SCAN's levels and bindings by 0.09 eV or less, though it tends to move a layered host's further. Searching 61 defects again, with three times the random moves, found a lower state in HSE06 for 5 of them, by 0.2 to 0.5 eV, and at 7 of 183 stable charges.", "definitions": "The two parts are nearest neighbours of their kinds of site, and an interstitial lies beside its partner or on an atom beside it. A binding energy is the separate parts' energy less the pair's, so it's positive where they attract. At a fixed charge the parts share it in the cheapest way that their counted states allow, which may leave a hole (h⁺) or an electron (e⁻) to the crystal. At a given Fermi level each has its own stable charge, and electrons come and go at that level. A neutral defect is the lowest of its neutral state and its charged ones with their carriers given to the crystal, at the band's edge or self-trapped. Each charge has the lowest sites, shape and spin that were found for it, so a level may join states on unlike sites. Levels are thermodynamic. Stable charges, structures and unlabelled values are HSE06's. A level at or just beyond an edge is of a localised state, and may lie inside the real gap, above all where HSE06's is too narrow. Another functional's values are for the same charges, from its own valence band, and may lie outside its own gap. They're left out where no such state was obtained in it, or its lowest isn't counted. A state isn't counted if a carrier has over 30% of its weight spread on the far half of the atoms, so shallow, hydrogen-like levels are missing, and such a donor or acceptor shows as charged across the gap. Nor is one in which the host breaks down at an extreme charge, by joining its anions with more holes than the parts bring or by further atoms leaving their sites, though most that have a milder charge's shape do count, as do most pairs with v_O at +2. Such states weren't searched in full. A state's energy is its cell's less the perfect cell's, with its electrons exchanged at the valence band's top and no reservoir for its atoms. Its nearest atoms are in Å from its middle. An atom's moment is the spin in its share of the cell, which can be a neighbour's dangling bond's. A small v is a vacancy.", "notes_with_values_in_HSE06_unless_they_name_another_method": ["Some of these results are doubtful; see the notes after them."], "band_gap_eV": {"HSE06": 5.69, "PBE0": 6.45, "r2SCAN": 4.59}, "binding_energies": {"at_fixed_charge": [{"reaction": "Sn_Hf(0) + Sn_Hf(+1) → Sn_Hf–Sn_Hf(+1)", "binding_eV": {"HSE06": 0.08, "PBE0": 0.08}}, {"reaction": "Sn_Hf(0) + Sn_Hf(0) → Sn_Hf–Sn_Hf(0)", "binding_eV": {"HSE06": 0.04, "PBE0": 0.04, "r2SCAN": 0.04, "r2SCAN_in_the_large_cell": 0.04}}, {"reaction": "Sn_Hf(-2) + Sn_Hf(0) → Sn_Hf–Sn_Hf(-2)", "binding_eV": {"HSE06": 0.22, "PBE0": 0.22, "r2SCAN": 0.19, "r2SCAN_in_the_large_cell": 0.16}}, {"reaction": "Sn_Hf(-2) + Sn_Hf(-2) → Sn_Hf–Sn_Hf(-4)", "doubt": "Undecided, since in HSE06 it would move by +0.5 eV with the rearranged states that aren't counted.", "binding_eV": {"HSE06": -0.53, "PBE0": -0.52}}], "by_fermi_level_in_HSE06": [{"fermi_level": "the host's own trapped hole's", "reaction": "Sn_Hf(+1) + Sn_Hf(+1) + e⁻ → Sn_Hf–Sn_Hf(+1)", "binding_eV": {"HSE06": 0.02}}, {"fermi_level": "mid-gap", "reaction": "Sn_Hf(0) + Sn_Hf(0) → Sn_Hf–Sn_Hf(0)", "binding_eV": {"HSE06": 0.04}}, {"fermi_level": "the conduction band's bottom", "reaction": "Sn_Hf(-2) + Sn_Hf(-2) → Sn_Hf–Sn_Hf(-4)", "doubt": "Undecided, since in HSE06 it would move by +0.5 eV with the rearranged states that aren't counted.", "binding_eV": {"HSE06": -0.53}}], "between_neutral_defects_in_HSE06": {"binding_eV": {"HSE06": 0.04}, "with_their_carriers_in_the_crystal": []}, "further_apart_in_r2SCAN": {"charge": 0, "about": "Some pairings beyond nearest neighbours, on the nearest pair's kinds of site, each relaxed once at its spin, with no search. A negative energy means that it's bound more strongly.", "pairings": [{"sites_apart_Å": 4.54, "energy_above_the_nearest_pair_eV": {"r2SCAN": 0.04}}]}}, "stable_charges_in_HSE06": [1, 0, -2, -4], "charge_transition_levels": [{"transition": "(+1/0)", "above_valence_band_eV": {"HSE06": 0.2, "PBE0": 0.58}, "below_conduction_band_in_HSE06_eV": 5.49}, {"transition": "(0/-2)", "above_valence_band_eV": {"HSE06": 4.45, "PBE0": 4.85, "r2SCAN": 3.74, "r2SCAN_in_the_large_cell": 3.76}, "below_conduction_band_in_HSE06_eV": 1.24}, {"transition": "(-2/-4)", "above_valence_band_eV": {"HSE06": 4.91, "PBE0": 5.3}, "below_conduction_band_in_HSE06_eV": 0.78}], "levels_of_metastable_charges_between": [{"transition": "(0/-1)", "above_valence_band_eV": {"HSE06": 4.71, "r2SCAN": 3.96}, "below_conduction_band_in_HSE06_eV": 0.98}, {"transition": "(-1/-2)", "above_valence_band_eV": {"HSE06": 4.2, "r2SCAN": 3.52}, "below_conduction_band_in_HSE06_eV": 1.49}, {"transition": "(-2/-3)", "above_valence_band_eV": {"HSE06": 5.19, "r2SCAN": 4.41}, "below_conduction_band_in_HSE06_eV": 0.5}, {"transition": "(-3/-4)", "above_valence_band_eV": {"HSE06": 4.63}, "below_conduction_band_in_HSE06_eV": 1.05}], "parts_alone": {"Sn_Hf": {"stable_charges_in_HSE06": [1, 0, -2], "charge_transition_levels": [{"transition": "(+1/0)", "above_valence_band_eV": {"HSE06": 0.16, "PBE0": 0.54}, "below_conduction_band_in_HSE06_eV": 5.53}, {"transition": "(0/-2)", "above_valence_band_eV": {"HSE06": 4.54, "PBE0": 4.94, "r2SCAN": 3.82, "r2SCAN_in_the_large_cell": 3.82}, "below_conduction_band_in_HSE06_eV": 1.15}], "levels_of_metastable_charges_between": [{"transition": "(0/-1)", "above_valence_band_eV": {"HSE06": 4.76, "PBE0": 5.17, "r2SCAN": 4.01, "r2SCAN_in_the_large_cell": 4.01}, "below_conduction_band_in_HSE06_eV": 0.92}, {"transition": "(-1/-2)", "above_valence_band_eV": {"HSE06": 4.31, "PBE0": 4.71, "r2SCAN": 3.62, "r2SCAN_in_the_large_cell": 3.63}, "below_conduction_band_in_HSE06_eV": 1.37}]}}, "states": [{"method": "HSE06", "charge": 1, "stable_for_fermi_levels_eV": [0.0, 0.2], "net_spin_μB": 1, "structure": "One Sn lies on a 7-fold site of Hf, with 7 O at 2.03 to 2.46 Å. One Sn lies on a 7-fold site of Hf, with 7 O at 2.03 to 2.35 Å. Those two atoms are 3.49 Å apart. Its largest moments, in μB, are 0.79 on O.", "energy_eV": {"HSE06": 19399.081}, "of_which_Kumagai_Oba_correction_eV": -0.09, "nearest_atoms": ["Sn -0.17 -1.16 1.29", "Sn 0.17 1.16 -1.29", "O 1.54 -2.22 1.56", "O 1.94 2.11 -1.08", "O 0.97 0.31 0.44", "O -0.45 2.49 -2.75", "O -1.38 0.03 -0.48", "O -0.86 -2.49 -0.15", "O 0.58 -0.43 3.12", "O -1.74 -0.03 2.17", "O -0.86 2.63 -0.15", "O 1.46 -0.36 -2.12", "O -1.27 -2.66 2.45", "O -0.87 -0.02 -3.04"], "next_state_found": {"method": "HSE06", "higher_by_eV": {"HSE06": 0.04}, "net_spin_μB": 1, "structure": "One Sn lies on a 7-fold site of Hf, with 7 O at 2.03 to 2.34 Å. One Sn lies on a 7-fold site of Hf, with 7 O at 2.02 to 2.40 Å. Those two atoms are 3.43 Å apart. Its largest moments, in μB, are 0.74 on O."}}, {"method": "HSE06", "charge": 0, "stable_for_fermi_levels_eV": [0.2, 4.45], "net_spin_μB": 0, "structure": "One Sn lies on a 7-fold site of Hf, with 7 O at 2.02 to 2.45 Å. One Sn lies on a 7-fold site of Hf, with 7 O at 2.03 to 2.42 Å. Those two atoms are 3.45 Å apart.", "energy_eV": {"HSE06": 19399.277}, "of_which_Kumagai_Oba_correction_eV": 0, "nearest_atoms": ["Sn -0.20 -1.11 1.30", "Sn 0.20 1.11 -1.30", "O 1.50 -2.18 1.56", "O 1.91 2.18 -1.04", "O 0.92 0.40 0.54", "O 1.33 -0.39 -2.10", "O -0.90 -2.47 -0.13", "O -1.40 0.06 -0.48", "O -0.47 2.49 -2.74", "O 0.52 -0.42 3.16", "O -1.78 0.01 2.18", "O -1.32 -2.63 2.46", "O -0.89 2.65 -0.15", "O -0.99 -0.01 -3.08"], "next_state_found": {"method": "HSE06", "higher_by_eV": {"HSE06": 0.03}, "net_spin_μB": 0, "structure": "One Sn lies on a 7-fold site of Hf, with 7 O at 2.03 to 2.41 Å. One Sn lies on a 7-fold site of Hf, with 7 O at 2.04 to 2.43 Å. Those two atoms are 3.85 Å apart."}}, {"method": "HSE06", "charge": -1, "stable_for_fermi_levels_eV": null, "net_spin_μB": 1, "structure": "One Sn lies on a 7-fold site of Hf, with 7 O at 2.05 to 2.50 Å. One Sn lies on a 7-fold site of Hf, with 7 O at 2.03 to 2.50 Å. Those two atoms are 4.00 Å apart. Its largest moments, in μB, are 0.40 on Sn and 0.10 on O.", "energy_eV": {"HSE06": 19403.982}, "of_which_Kumagai_Oba_correction_eV": 0.251}, {"method": "HSE06", "charge": -2, "stable_for_fermi_levels_eV": [4.45, 4.91], "net_spin_μB": 0, "structure": "One Sn lies on a 7-fold site of Hf, with 7 O at 2.15 to 2.64 Å. One Sn lies on a 7-fold site of Hf, with 6 O at 1.97 to 2.13 Å. Those two atoms are 3.78 Å apart.", "energy_eV": {"HSE06": 19408.179}, "of_which_Kumagai_Oba_correction_eV": 0.657, "nearest_atoms": ["Sn -1.33 1.31 0.28", "Sn 1.33 -1.31 -0.28", "O 0.53 0.25 0.62", "O -0.42 -2.29 -0.47", "O 2.03 -2.57 1.22", "O 0.58 -0.56 -2.09", "O 2.43 -2.77 -1.37", "O 2.90 -0.13 -1.09", "O -0.34 3.07 -0.47", "O -0.71 2.08 2.28", "O -2.35 -0.27 -1.35", "O -2.80 -0.32 1.57", "O -3.26 2.62 1.40", "O -2.79 2.57 -1.53", "O 2.73 -0.03 1.68"], "next_state_found": {"method": "HSE06", "higher_by_eV": {"HSE06": 0.17}, "net_spin_μB": 0, "structure": "One Sn lies on a 7-fold site of Hf, with 7 O at 2.03 to 2.27 Å. One Sn lies on a 7-fold site of Hf, with 7 O at 2.12 to 2.60 Å. Those two atoms are 3.96 Å apart."}}, {"method": "HSE06", "charge": -3, "stable_for_fermi_levels_eV": null, "net_spin_μB": 1, "structure": "One Sn lies on a 7-fold site of Hf, with 6 O at 2.03 to 2.36 Å. One Sn lies on a 7-fold site of Hf, with 7 O at 2.11 to 2.63 Å. Those two atoms are 3.74 Å apart. Its largest moments, in μB, are 0.40 on Sn and 0.11 on O.", "energy_eV": {"HSE06": 19413.366}, "of_which_Kumagai_Oba_correction_eV": 1.219}, {"method": "HSE06", "charge": -4, "stable_for_fermi_levels_eV": [4.91, 5.69], "net_spin_μB": 0, "structure": "One Sn lies on a 7-fold site of Hf, with 7 O at 2.11 to 2.69 Å. One Sn lies on a 7-fold site of Hf, with 7 O at 2.09 to 2.64 Å. Those two atoms are 3.65 Å apart.", "energy_eV": {"HSE06": 19417.999}, "of_which_Kumagai_Oba_correction_eV": 1.957, "nearest_atoms": ["Sn -1.27 -1.30 0.21", "Sn 1.27 1.30 -0.21", "O -0.69 0.62 -0.46", "O 0.34 3.08 0.50", "O 0.66 -2.23 0.50", "O 0.71 2.01 -2.25", "O -0.59 -0.58 2.24", "O -2.22 -2.93 -1.43", "O -3.13 -0.02 1.35", "O 2.34 -0.30 1.45", "O -2.69 -2.98 1.50", "O 3.23 2.57 -1.33", "O 2.77 -0.40 -1.50", "O 2.75 2.52 1.60", "O -2.78 -0.09 -1.65"], "next_state_found": {"method": "HSE06", "higher_by_eV": {"HSE06": 0.19}, "net_spin_μB": 0, "structure": "One Sn lies on a 7-fold site of Hf, with 7 O at 2.11 to 2.67 Å. One Sn lies on a 7-fold site of Hf, with 7 O at 2.12 to 2.67 Å. Those two atoms are 3.16 Å apart."}}], "search": {"charges_tried": [-6, -5, -4, -3, -2, -1, 0, 1], "r2SCAN_relaxations_in_the_small_cell": 379, "r2SCAN_relaxations_in_the_main_cell": 51, "HSE06_relaxations": 22}, "host_crystal": {"lattice": "relaxed in r²SCAN", "primitive_cell_Å": ["5.1140 0.0000 -0.0063", "0.0000 5.1815 0.0000", "-0.8642 0.0000 5.2243"], "atoms_Å": ["Hf 0.8923 0.2168 1.5230", "Hf 3.3574 4.9648 3.6950", "Hf 3.7896 2.8075 1.0828", "Hf 0.4602 2.3740 4.1351", "O -0.1845 3.8465 2.7241", "O 4.4343 1.3350 2.4938", "O 4.0022 1.2557 5.1060", "O 0.2476 3.9258 0.1120", "O 1.6318 0.8613 3.4243", "O 2.6180 4.3202 1.7937", "O 2.1859 3.4521 4.4058", "O 2.0639 1.7294 0.8121"], "static_permittivity_in_r2SCAN_xx_yy_zz": [19.8, 18.3, 15.0], "supercells": {"small": {"atoms": 96, "nearest_image_Å": 10.6}, "main": {"atoms": 144, "nearest_image_Å": 12.4, "matrix": [[-1, 2, -1], [1, 2, 1], [2, -1, -1]], "k_point": [0.23, -0.23, -0.208]}, "large": {"atoms": 288, "nearest_image_Å": 15.9}}}, "notes_on_the_results": {"notes_with_values_in_HSE06_unless_they_name_another_method": ["Sn_Hf–Sn_Hf(-4) has more electrons than such parts usually hold, near the conduction band, so some may be the host's own.", "Sn_Hf–Sn_Hf(-5) has a state in which atoms of the host have left their sites, which isn't counted, whether the host or a guest holds the further electrons. It would lie under the more positive charges for a Fermi level above 5.58 eV.", "Sn_Hf–Sn_Hf(-4) has a state in which atoms of the host have left their sites, which isn't counted, whether the host or a guest holds the further electrons. It would lie under the more positive charges for a Fermi level above 4.65 eV. The state that is given lies 0.53 eV above it.", "In HSE06 the host traps a hole by itself, 0.10 eV from the band's edge, so a further one that a defect holds no more than 0.05 eV deeper isn't counted."]}, "run_times": ["search of many r²SCAN relaxations, four at a time, in the small cell, 9 runs (96 atoms): 1,011 to 3,107 s each on 16 vCPUs (AMD EPYC).", "r²SCAN relaxation, in the main cell, 53 runs: 72 to 580 s each on 8 vCPUs (AMD EPYC, Intel Xeon).", "HSE06 band edges, in the primitive cell (12 atoms): 17 s on 32 vCPUs (AMD EPYC).", "r²SCAN band edges, in the primitive cell, 2 runs (12 atoms): 8 to 42 s each on 32 vCPUs (AMD EPYC).", "HSE06 relaxation, in the main cell, 23 runs: 7 to 24 s each on one H100.", "r²SCAN relaxation, in the large cell: 94 s on 32 vCPUs (AMD EPYC).", "r²SCAN relaxation, in the large cell, 3 runs: 7 to 8 s each on one H100.", "PBE0 relaxation, in the main cell, 5 runs: 6 to 17 s each on one H100.", "PBE0 band edges, in the primitive cell (12 atoms): 15 s on 32 vCPUs (AMD EPYC)."]}